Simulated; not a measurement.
{"formula": "C24H16Cl4Hg2N6", "space_group": "P-1", "property": "band gap", "method": {"name": "HSE06, without phonons or spin–orbit coupling, but for the values that name the coupling", "program": "dft", "known_error": ""}, "notes": ["The change that spin–orbit coupling makes to the gap is from HSE06 made self-consistent with it.", "Coordinates of k are in the reciprocal axes of the conventional cell."], "caution": "The crystal's structure or ground state is in some doubt; see the notes after the results.", "structure": {"cell": {"a": 6.857, "b": 9.273, "c": 10.656, "alpha": 110.76, "beta": 98.76, "gamma": 101.59}, "sites": [["Hg", "2i", -0.0049, 0.4056, 0.2852], ["C", "2i", 0.1071, 0.0505, 0.1328], ["C", "2i", 0.1493, 0.9285, 0.0247], ["C", "2i", 0.1973, 0.1044, 0.2831], ["C", "2i", 0.2078, 0.9932, 0.3421], ["C", "2i", 0.2803, 1.0494, 0.4845], ["C", "2i", 0.3261, 0.3156, 0.4945], ["C", "2i", 0.3228, 0.8572, 0.0377], ["C", "2i", 0.3454, 0.2138, 0.5617], ["C", "2i", 0.3429, 0.1361, 0.8504], ["C", "2i", 0.4652, 0.6538, 0.9351], ["C", "2i", 0.3583, 0.2803, 0.9572], ["C", "2i", 0.4981, 0.9354, 0.1464], ["N", "2i", 0.0368, 0.8815, 0.8965], ["N", "2i", 0.2497, 0.2627, 0.3584], ["N", "2i", 0.31, 0.7194, 0.9329], ["H", "2i", 0.1604, 0.8654, 0.2788], ["H", "2i", 0.286, 0.9644, 0.5325], ["H", "2i", 0.2074, 0.0767, 0.7652], ["H", "2i", 0.3704, 0.4448, 0.5514], ["H", "2i", 0.2377, 0.3405, 0.9602], ["H", "2i", 0.4121, 0.2637, 0.672], ["H", "2i", 0.4494, 0.5436, 0.8472], ["H", "2i", 0.5156, 0.052, 0.2259], ["Cl", "2i", 0.207, 0.6904, 0.5791], ["Cl", "2i", 0.17, 0.5734, 0.189]], "relaxed_in": "r²SCAN+rVV10", "starting_structure": "a measured one from the Crystallography Open Database"}, "values": {"band_gap_eV": 3.11, "gap_type": "direct", "valence_top_at": "zone-boundary point k = (0.5, 0, 0)", "conduction_bottom_at": "zone-boundary point k = (0.5, 0, 0)", "least_direct_gap_eV": 3.11, "band_gap_with_spin_orbit_eV": 3.11, "least_direct_gap_with_spin_orbit_eV": 3.11}, "ground_state": {"method": "r²SCAN+rVV10", "program": "dft", "energy_above_hull_meV_per_atom": 281, "band_gap_eV": 2.38, "band_gap_with_spin_orbit_eV": 2.35, "magnetic_order": "none"}, "notes_on_the_results": {"notes": ["The conduction bands are as low at the zone-boundary point k = (0.5, 0, −0.5), to within 0.01 eV.", "The remaining notes are on the crystal's structure and ground state.", "The crystal's relaxation moved far from the starting structure.", "Its volume ends 6% smaller than in the measured structure from which it began. The calculation leaves out thermal and zero-point expansion."]}, "run_times": {"this_property": ["HSE06 single point with band energies (52 atoms, 18 k-points, bands at 6 k-points): 46 s on 32 vCPUs (Intel Xeon).", "HSE06 single point with band energies (52 atoms, 8 k-points, bands at 1 k-point): 32 s on 16 vCPUs (Intel Xeon).", "HSE06+SOC single point with band energies (52 atoms, 8 k-points, bands at 1 k-point): 2.1 min on 32 vCPUs (Intel Xeon).", "Together these used 1.7 vCPU-hours."]}}